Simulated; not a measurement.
{"formula": "Rb3NbS4", "space_group": "Pnma", "property": "large polarons", "method": {"name": "r²SCAN+rVV10, by Fröhlich's model and Feynman's solution of it, from the band masses, the Born charges and the vibrations at Γ, with the response to a field in r²SCAN", "program": "dft", "known_error": "In our tests on six simple semiconductors and halides, the electrons' coupling lay within 20% of the value that follows from measurements in five (listed by Devreese, arXiv:cond-mat/0004497) and was half of it in CuCl (whose measured phonon we took from memory), and holes, edges of d or f bands and compounds of Pb, Bi or Po weren't tested."}, "notes": ["Masses are in electron masses, at the polar phonons' energy from each band edge, and α is the Fröhlich coupling. The model leaves out short-range forces, which can trap a carrier whatever its α.", "The remaining notes are on the crystal's structure and ground state.", "The gap in r²SCAN+rVV10 is typically 20 to 30% too narrow, by our tests."], "caution": "Some of these results are doubtful; see the notes after them.", "structure": {"cell": {"a": 9.56, "b": 10.964, "c": 9.611}, "sites": [["Rb", "4c", 0.1419, 0.25, 0.0853], ["Rb", "8d", 0.0509, 0.5419, 0.2904], ["Nb", "4c", 0.2181, 0.25, 0.5161], ["S", "4c", -0.0019, 0.25, 0.4225], ["S", "4c", 0.1997, 0.25, 0.752], ["S", "8d", 0.1669, 0.5779, 0.9499]], "relaxed_in": "r²SCAN+rVV10", "starting_structure": "a measured one from the Crystallography Open Database"}, "values": {"electron_frohlich_coupling": 6.78, "electron_polaron_binding_meV": null, "electron_polaron_mass_m_e": null, "hole_frohlich_coupling": 6.45, "hole_polaron_binding_meV": null, "hole_polaron_mass_m_e": null, "mean_longitudinal_polar_phonon_meV": 18}, "ground_state": {"method": "r²SCAN+rVV10", "program": "dft", "energy_above_hull_meV_per_atom": 0, "magnetic_order": "none"}, "notes_on_the_results": {"notes": ["ε∞ is 3.57 and ε₀ is 7.29, and 1/ε∞ − 1/ε₀, as a mean over directions, is 0.141. The longitudinal polar modes that screen most lie between 6 and 58 meV. One mean stands for them only roughly.", "Electrons, at Γ: the conductivity mass is 2.3, and α uses ⟨√m⟩² = 2.5. Summed over the polar modes, α is 6.78, and with a mean phonon of 17 meV the length √(ħ/2mω) is 9.3 Å. The polaron is bound by 136 meV, and its mass is 39. By direction and band, the masses run from about 1.5 to 4.9 or more, so one mass stands for them only roughly. The polaron's binding and mass count as no value, since so strongly coupled a carrier may well trap itself and hop, which a large polaron's model doesn't describe.", "Holes, at Γ: the conductivity mass is 2.3, and α uses ⟨√m⟩² = 2.5. Summed over the polar modes, α is 6.45, and with a mean phonon of 18 meV the length √(ħ/2mω) is 9.3 Å. The polaron is bound by 132 meV, and its mass is 41. With the band's anisotropy, the coupling is taken to add to the polaron's mass as α = 7.30 would in a round band. By direction and band, the masses run from about 1.7 to 5.9 or more, so one mass stands for them only roughly. The polaron's binding and mass count as no value, since so strongly coupled a carrier may well trap itself and hop, which a large polaron's model doesn't describe."]}, "run_times": {"this_property": ["r²SCAN+rVV10 finite-difference Γ-point phonons with their ground state (32 atoms, 3×3×3 k-mesh): 9.3 min on 16 vCPUs (Intel Xeon).", "r²SCAN DFPT permittivity and Born charges with their ground state (32 atoms, 3×3×3 k-mesh, further k-points of its own for the field's response): 78 s on 16 vCPUs (Intel Xeon).", "r²SCAN+rVV10 single point with band energies (32 atoms, 3×3×3 k-mesh, bands at 56 k-points): 57 s on 16 vCPUs (Intel Xeon).", "Together these used 3.1 vCPU-hours."]}}